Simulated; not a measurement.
{"formula": "AgCrHfS4", "space_group": "Imma", "property": "lattice thermal conductivity", "of": {"temperature_K": 300}, "method": {"name": "the phonons' Boltzmann equation with three-phonon, four-phonon and isotope scattering but none by spins, and wave-like tunnelling between branches, on forces from r²SCAN", "program": "The DFT code, phono3py 4.13 and FourPhonon 1.3, with our own scripts for the force constants", "known_error": "In our test of r²SCAN near 300 K on 44 crystals that are bonded in three dimensions, it lay typically 13% above single crystals' measured values and 50% above polycrystals', and one in ten was off by a factor of 2. None of those was a metal or a magnet, or held hydrogen."}, "notes": ["The crystal is taken as perfectly ordered, and any mixing of its elements on one kind of site, as in a solid solution, would usually lower the conductivity, and greatly if their masses differ widely.", "The conductivity is a mean over directions, for the perfect lattice as it is at 0 K, whether or not that survives to this temperature.", "The force constants were fitted to the forces in 50 randomly displaced supercells, with Born charges found by perturbation theory with PBEsol+U, on the crystal as relaxed in that, with a U of 2.8 eV on Cr.", "The forces are those of the antiferromagnetic state that was calculated, at 0 K. Heat that the spins carry is left out, and so is their scattering of phonons. That scattering would lower the lattice's part, above all where the spins are disordered. In our test at 300 K, MnF₂, MnO and MnTe, and NiO and Fe₂O₃ with a U, came out at 0.7 to 1.4 times their measured conductivities, but Cr₂O₃ at 3.4 times.", "The strongest bonds set the cubic forces' share, which says little of a loosely held atom.", "The carriers' medians are weighted by the heat that each mode carries, and that of the free path needn't be the product of the other two. These medians follow whichever modes still carry the heat, so more scattering can raise them.", "Branches are counted from the lowest at each wavevector.", "The phonons' mesh has 630 wavevectors, and a listed mode's share of the heat is that of all its equivalent wavevectors together. The modes nearest Γ also stand for the longer waves that the mesh misses, so their shares, and those of the lowest frequencies, depend on the mesh.", "Tunnelling between branches is in the conductivity, and is left out of the shares of the heat and of the medians.", "An element's sites are numbered in the order in which the structure lists them.", "The heat capacity and the diffusivity too are the vibrations' alone.", "Wavevectors q are in the reciprocal axes of the conventional cell.", "The values leave out spin–orbit coupling.", "The remaining notes are on the crystal's structure and ground state.", "r²SCAN can choose the wrong magnetic order, or give one to a crystal that really has none."], "caution": "The crystal's structure or ground state is in some doubt; see the notes after the results.", "values": {"conductivity_W_per_m_K": 3.1, "conductivity_by_axis_W_per_m_K": {"a": 3.7, "b": 3.4, "c": 2.4}, "isotopically_pure_conductivity_W_per_m_K": 3.1, "conductivity_in_100_nm_grains_W_per_m_K": 2.0, "conductivity_by_axis_within_one_100_nm_grain_W_per_m_K": {"a": 2.4, "b": 2.3, "c": 1.2}, "frequency_below_which_heat_is_carried_in_100_nm_grains_cm-1": {"50%": 47, "90%": 192}, "percent_of_heat_by_the_lowest_three_branches_in_100_nm_grains": 53, "lattice_thermal_diffusivity_mm2_per_s": 1.7, "isochoric_heat_capacity_MJ_per_m3_K": 1.84, "heat_carriers": {"median_free_path_nm": 41, "median_speed_km_per_s": 2.2, "median_lifetime_ps": 21, "percent_of_heat_capacity_that_carries_half_the_heat": 0.59}, "frequency_below_which_heat_is_carried_cm-1": {"50%": 37, "90%": 146}, "percent_of_heat_by_frequency_cm-1": {"0 to 25": 29, "25 to 50": 41, "50 to 75": 7, "75 to 100": 5, "100 to 125": 5, "125 to 150": 5, "150 to 175": 1, "175 to 200": 3, "200 to 225": 2, "over 225": 3}, "percent_of_heat_by_branch": {"1": 21, "2": 29, "3": 19, "4": 2, "5": 1, "6": 2, "7 to 42": 24}, "modes_that_carry_the_most_heat": [{"branch": 3, "at": "q = (1/9, 0, 0)", "equivalent_wavevectors": 2, "frequency_cm-1": 23, "speed_km_per_s": 4.3, "lifetime_ps": 86, "percent_of_heat": 3.6}, {"branch": 2, "at": "q = (0, 0, 1/5)", "equivalent_wavevectors": 2, "frequency_cm-1": 16, "speed_km_per_s": 2.4, "lifetime_ps": 190, "percent_of_heat": 3.4}, {"branch": 3, "at": "q = (1/9, 1/7, 0)", "equivalent_wavevectors": 4, "frequency_cm-1": 37, "speed_km_per_s": 4.5, "lifetime_ps": 34, "percent_of_heat": 3.4}, {"branch": 3, "at": "q = (0, 0, 1/5)", "equivalent_wavevectors": 2, "frequency_cm-1": 27, "speed_km_per_s": 4.1, "lifetime_ps": 54, "percent_of_heat": 2.9}, {"branch": 2, "at": "q = (1/9, 0, 0)", "equivalent_wavevectors": 2, "frequency_cm-1": 13, "speed_km_per_s": 2.5, "lifetime_ps": 210, "percent_of_heat": 2.8}, {"branch": 3, "at": "q = (0, 1/7, 0)", "equivalent_wavevectors": 2, "frequency_cm-1": 32, "speed_km_per_s": 4.9, "lifetime_ps": 36, "percent_of_heat": 2.7}, {"branch": 2, "at": "q = (1/9, 1/7, 0)", "equivalent_wavevectors": 4, "frequency_cm-1": 20, "speed_km_per_s": 2.4, "lifetime_ps": 78, "percent_of_heat": 2.3}, {"branch": 2, "at": "q = (1/9, 1/7, 1/5)", "equivalent_wavevectors": 8, "frequency_cm-1": 26, "speed_km_per_s": 2.2, "lifetime_ps": 49, "percent_of_heat": 2.2}], "heat_capacity_weighted_anharmonic_linewidth_percent_of_frequency": 2.4, "cubic_forces_at_classical_thermal_displacements_percent_of_harmonic": 19, "four_phonon_percent_of_heat_carrying_phonons_scattering": 10, "tunnelling_percent_of_conductivity": 5}, "structure": {"cell": {"a": 7.363, "b": 7.47, "c": 10.381}, "sites": [["Ag", "4e", 0, 0.25, 0.6371], ["Cr", "4c", 0.25, 0.25, 0.25], ["Hf", "4a", 0, 0, 0], ["S", "8h", 0, 0.0348, 0.2436], ["S", "8i", 0.2352, 0.25, 0.0132]], "relaxed_in": "r²SCAN", "starting_structure": "a calculated one from the Materials Project"}, "ground_state": {"method": "r²SCAN", "program": "dft", "energy_above_hull_meV_per_atom": 3, "magnetic_order": "antiferromagnetic"}, "notes_on_the_results": {"notes": ["The conductivity would be 12% higher without four-phonon scattering, and unchanged in the relaxation-time approximation.", "Our own correction for the longest sound waves, which phono3py's mesh samples poorly, gives 15% of the conductivity.", "The grains' walls are taken to scatter every phonon. The conductivity in grains includes 0.17 W/(m K) of tunnelling, which was calculated again with the walls' scattering added to the modes' widths. The values by axis within one grain include tunnelling.", "Tunnelling isn't calculated again for the mean values without four-phonon scattering and with one isotope of each element, but is held at 0.16 W/(m K).", "By the fitted force constants, the lowest optical mode at Γ is 50 cm⁻¹, moving the atoms mostly along a, with 92% of its kinetic energy on Hf; and the lowest mode of the waves that double the cell, at q = (1/2, 0, 1/2), is 29 cm⁻¹, moving the atoms mostly along b, with 73% of its kinetic energy on Hf and 17% on S (14% on S2). Under 40 cm⁻¹ the fit can be off by tens of cm⁻¹, and can hide a weak instability. A mode can be low because its atoms are heavy, so these shares needn't show which atom is held most loosely.", "A separate calculation of its harmonic spectrum, by frozen waves, found no imaginary mode at its own wavevectors.", "The remaining notes are on the crystal's structure and ground state.", "Learned potentials relaxed some other structures of this formula and put them higher, and DFT didn't calculate them, so one may still be lower.", "Without a U, the gap in r²SCAN of a compound with moments on an open d shell can be several times too narrow."]}, "run_times": {"this_property": ["Drawing of randomly displaced supercells: 2 s on 4 vCPUs (AMD EPYC).", "r²SCAN single point, 54 runs (spin-polarised): from 27 s (84 atoms, 4 k-points) to 5.3 min (140 atoms, 4 k-points) on 16 vCPUs, summing to 73 min.", "PBEsol+U single point (28 atoms, 3×3×3 k-mesh, spin-polarised): 27 s on 4 vCPUs (AMD EPYC).", "PBEsol+U single point, 2 runs (28 atoms, spin-polarised): 25 s (72 k-points) and 35 s (128 k-points) on 16 vCPUs.", "PBEsol+U relaxation (28 atoms, 36 k-points, spin-polarised, 6 steps): 60 s on 16 vCPUs (Intel Xeon).", "PBEsol+U single point with band energies, 2 runs (28 atoms, 72 k-points, spin-polarised): 19 s (bands at 4 k-points) and 73 s (bands at 72 k-points) on 16 vCPUs (AMD EPYC).", "PBEsol+U DFPT permittivity and Born charges with their ground state (28 atoms, 72 k-points, further k-points of its own for the field's response, spin-polarised): 7.4 min on 16 vCPUs (AMD EPYC).", "phono3py and FourPhonon, phonon Boltzmann transport with three-phonon scattering and randomly sampled four-phonon processes, after a fit of force constants to given forces (14 atoms, 630 three-phonon q-points): 3.1 min on 16 vCPUs (Intel Xeon).", "Together these used 23 vCPU-hours."]}}